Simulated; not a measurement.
{"formula": "K2Pb2Te2S", "space_group": "C2/m", "property": "Bader charges", "method": {"name": "r²SCAN+rVV10, with Bader's analysis of the density", "program": "our DFT code", "known_error": "In our tests on over 100 crystals, our DFT code's and VASP's mean charges of an element differed by 0.01 e in the median, and by about 0.3 e at most, in perchlorates, where our DFT code's match a calculation with all the electrons."}, "notes": ["A Bader charge is not an oxidation state: in a salt it's usually smaller, and in an alloy it also counts how the atoms share the space.", "Our own script averages the atoms' charges, and gives any maximum of the density on a bond between two like atoms of a non-metal or metalloid to those atoms.", "The values leave out spin–orbit coupling.", "The remaining notes are on the crystal's structure and ground state.", "Without spin–orbit coupling, the gap in r²SCAN+rVV10 of a compound of Pb, Bi or Po can be far wider than the real one, as it is in PbTe and Bi₂Te₃.", "With spin–orbit coupling a gap in r²SCAN+rVV10 is usually too narrow, so it needn't be nearer the real one than the gap without."], "structure": {"cell": {"a": 16.019, "b": 4.705, "c": 7.638, "beta": 116.41}, "sites": [["K", "4i", 0.4748, 0, 0.2445], ["Pb", "4i", 0.1906, 0, 0.2538], ["Te", "4i", 0.158, 0, 0.6189], ["S", "2a", 0, 0, 0]], "relaxed_in": "r²SCAN+rVV10", "starting_structure": "a calculated one from the Alexandria database"}, "values": {"mean_charges_e": {"K": 0.81, "Pb": 0.73, "Te": -0.92, "S": -1.22}, "mean_basin_volumes_Å3": {"K": 23.1, "Pb": 34.5, "Te": 52.7, "S": 36.8}}, "ground_state": {"method": "r²SCAN+rVV10", "program": "our DFT code", "energy_above_hull_meV_per_atom": 89, "magnetic_order": "none"}, "run_times": {"this_property": ["Our DFT code, r²SCAN+rVV10 single point with Bader charges (7 atoms, 144 k-points): 28 s on 4 vCPUs (Intel Xeon)."]}}